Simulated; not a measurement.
{"formula": "C8H10K4O13", "space_group": "C2", "property": "dielectric response", "method": {"name": "r²SCAN perturbation theory for the field, and r²SCAN+rVV10 finite displacements for the vibrations, at 0 K", "program": "dft", "known_error": "In our tests against measurements, in r²SCAN, electronic permittivities of main-group and closed-shell compounds were typically 4% too high (65 crystals), but no tested crystal was molecular or hydrogen-bonded."}, "notes": ["Harmonic stretches of bonds to H lie several per cent above the real ones.", "The indices and the reflectance, at normal incidence, hold well below the gap and above the vibrations, and the polarisability is by Clausius and Mossotti's relation. A single permittivity is a mean over directions, and the single index and the reflectance follow from the mean electronic permittivity. The principal indices are listed lowest first, and the birefringence is their spread.", "Tensors have x along a and y in the plane of a and b, and a Born tensor is that of the atom at its site's listed position, with a row for each direction of the field. An element's sites are numbered in the structure's order.", "The listed frequencies are harmonic, at Γ and transverse, with each degenerate set given once. Stability away from Γ wasn't calculated.", "The remaining notes are on the crystal's structure and ground state.", "The gap in r²SCAN+rVV10 is typically 20 to 30% too narrow, by our tests."], "caution": "Some of these results are doubtful; see the notes after them.", "values": {"static_permittivity": null, "electronic_permittivity": 2.36, "ionic_permittivity": null, "refractive_index": 1.54, "principal_refractive_indices": [1.508, 1.548, 1.551], "birefringence": 0.043, "reflectance_below_the_gap": 0.045, "electronic_polarisability_Å3_per_formula_unit": 28.0, "static_permittivity_tensor": null, "electronic_permittivity_tensor": [[2.38, 0, -0.04], [0, 2.4, 0], [-0.04, 0, 2.29]], "born_charges_e": [{"site": "K1", "mean": 1.24, "tensor": [[1.28, 0.06, -0.01], [0.02, 1.2, -0.01], [-0.02, -0.03, 1.23]]}, {"site": "K2", "mean": 1.18, "tensor": [[1.24, -0.01, 0.04], [-0.01, 1.15, 0.06], [0.04, -0.02, 1.16]]}, {"site": "H1", "mean": 0.6, "tensor": [[0.79, -0.39, -0.19], [-0.36, 0.6, 0.15], [-0.24, 0.23, 0.41]]}, {"site": "H2", "mean": -0.03, "tensor": [[0, 0, -0.06], [-0.06, -0.11, -0.08], [-0.1, -0.07, 0.03]]}, {"site": "H3", "mean": 0.61, "tensor": [[0.53, 0.2, -0.02], [0.31, 0.95, -0.05], [-0.05, -0.03, 0.36]]}, {"site": "H4", "mean": 0.02, "tensor": [[0, -0.04, -0.07], [0.01, -0.01, 0.05], [-0.06, -0.01, 0.07]]}, {"site": "H5", "mean": 0.63, "tensor": [[0.46, 0.27, 0.22], [0.29, 0.67, 0.37], [0.29, 0.52, 0.77]]}, {"site": "C1", "mean": 1.5, "tensor": [[1.62, -0.13, 0.27], [0.02, 1.11, 1.15], [0.04, 1.26, 1.76]]}, {"site": "C2", "mean": 0.41, "tensor": [[-0.16, 0.02, 0.03], [0.06, 1.07, -0.14], [0.25, -0.08, 0.33]]}, {"site": "C3", "mean": 0.41, "tensor": [[0.33, 0.29, 0.51], [0.11, 0.19, 0.04], [0.53, 0.04, 0.72]]}, {"site": "C4", "mean": 1.56, "tensor": [[1.62, 0.24, -0.28], [0.16, 2.7, -0.03], [-0.54, 0.07, 0.36]]}, {"site": "O1", "mean": -1.13, "tensor": [[-1.37, 0, 0.17], [0, -1.06, 0], [0.19, 0, -0.94]]}, {"site": "O2", "mean": -1.3, "tensor": [[-1.58, 0.14, -0.35], [0.41, -1.0, 0.44], [-0.55, 0.42, -1.31]]}, {"site": "O3", "mean": -1.04, "tensor": [[-0.76, -0.07, 0.02], [-0.08, -1.63, 0.14], [0.03, 0.15, -0.72]]}, {"site": "O4", "mean": -1.44, "tensor": [[-1.13, 0.24, 0.07], [0.27, -1.46, -0.81], [0.33, -1.09, -1.72]]}, {"site": "O5", "mean": -1.41, "tensor": [[-1.01, 0.01, 0.03], [0.38, -2.4, -0.11], [0.14, -0.05, -0.81]]}, {"site": "O6", "mean": -1.35, "tensor": [[-1.5, -0.36, 0.14], [-0.65, -1.76, 0.2], [0.28, 0.12, -0.81]]}, {"site": "O7", "mean": -1.05, "tensor": [[-1.03, 0, -0.42], [0.06, -0.74, 0.12], [-0.47, 0.09, -1.36]]}], "infrared_active_frequencies_cm-1": [30, 49, 58, 78, 78, 81, 84, 99, 101, 109, 109, 117, 118, 119, 124, 130, 136, 142, 150, 158, 166, 168, 174, 174, 180, 182, 193, 196, 211, 213, 216, 232, 250, 258, 289, 289, 341, 353, 371, 376, 493, 497, 534, 534, 598, 605, 606, 611, 621, 671, 678, 680, 721, 722, 729, 770, 810, 816, 816, 859, 862, 905, 905, 920, 927, 992, 997, 1071, 1078, 1107, 1108, 1216, 1228, 1247, 1250, 1299, 1304, 1322, 1330, 1350, 1354, 1404, 1409, 1430, 1435, 1459, 1462, 1602, 1603, 1620, 1626, 1690, 3015, 3016, 3024, 3031, 3355, 3376, 3445, 3463, 3466, 3472], "permittivity_that_each_adds": null, "other_optical_frequencies_cm-1": [], "highest_polar_longitudinal_frequency_cm-1": 3485}, "structure": {"cell": {"a": 15.364, "b": 4.975, "c": 12.489, "beta": 127.84}, "sites": [["K", "4c", 0.1203, 0, 0.3873], ["K", "4c", 0.16, 0.4742, 0.1581], ["H", "4c", 0.0266, 0.9735, 0.9642], ["H", "4c", 0.0163, 0.4726, 0.599], ["H", "4c", 0.1123, 0.9523, 0.6303], ["H", "4c", 0.1424, 0.2594, 0.8114], ["H", "4c", 0.2048, 0.947, 0.0246], ["C", "4c", 0.0582, 0.5706, 0.8336], ["C", "4c", 0.0948, 0.5778, 0.669], ["C", "4c", 0.1417, 0.4799, 0.8114], ["C", "4c", 0.1687, 0.5019, 0.6299], ["O", "2a", 0, 0.0955, 0], ["O", "4c", 0.0379, 0.4811, 0.2478], ["O", "4c", 0.0762, 0.8583, 0.6625], ["O", "4c", 0.0896, 0.7352, 0.9283], ["O", "4c", 0.1816, 0.2556, 0.6205], ["O", "4c", 0.2108, 0.6902, 0.6089], ["O", "4c", 0.2485, 0.5857, 0.9072]], "relaxed_in": "r²SCAN+rVV10", "starting_structure": "a measured one from the Crystallography Open Database"}, "ground_state": {"method": "r²SCAN+rVV10", "program": "dft", "energy_above_hull_meV_per_atom": 124, "magnetic_order": "none"}, "notes_on_the_results": {"notes": ["The static permittivity is too unsure to count as a result. A polar vibration, at 30 cm⁻¹, is too near zero to tell whether the crystal would distort, since for such a vibration a real frequency under 38 cm⁻¹ can't be told from an imaginary one. As calculated, the static permittivity would be 5.26 along b, and from 4.62 to 7.11 in the plane of a and c, with a mean of 5.66. The polar vibrations' mean frequency, weighted by what each adds and taken over inverse squares, is only roughly 60 cm⁻¹.", "The lowest optical vibration's kinetic energy is 60% O, 20% K and 16% C, and the highest one's 93% H."]}, "run_times": {"this_property": ["r²SCAN+rVV10 finite-difference Γ-point phonons with their ground state (35 atoms, 30 k-points): 4.8 min on 16 vCPUs (AMD EPYC).", "r²SCAN DFPT permittivity and Born charges with their ground state (35 atoms, 30 k-points, further k-points of its own for the field's response): 11 s on 16 vCPUs (AMD EPYC).", "Together these used 80 vCPU-minutes."]}}